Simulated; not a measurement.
{"formula": "La3BeTiS7", "space_group": "P6_3", "property": "a calculation that gave no result", "of": {"calculation": "small strains"}, "method": {"name": "small strains, for the crystal as relaxed in r²SCAN", "program": "The DFT code for the ground state"}, "notes": ["The remaining notes are on the crystal's structure and ground state.", "r²SCAN can choose the wrong magnetic order, or give one to a crystal that really has none."], "caution": "The crystal's structure or ground state is in some doubt; see the notes after the results.", "structure": {"cell": {"a": 10.312, "c": 5.852}, "sites": [["La", "6c", 0.1368, 0.3916, 0], ["Be", "2b", "1/3", "2/3", 0.4119], ["Ti", "2a", 0, 0, 0.2741], ["S", "2b", "1/3", "2/3", 0.7673], ["S", "6c", 0.0771, 0.2232, 0.527], ["S", "6c", 0.115, 0.597, 0.2834]], "relaxed_in": "r²SCAN", "starting_structure": "a calculated one from the Materials Project"}, "ground_state": {"method": "r²SCAN", "program": "dft", "energy_above_hull_meV_per_atom": 33, "magnetic_order": "antiferromagnetic", "kind_of_order_is_decided_in_this_method": false}, "notes_on_the_results": {"notes": ["A strained cell's electrons did not reach self-consistency.", "The remaining notes are on the crystal's structure and ground state.", "The magnetic order is undecided, since the states that were compared may fill their orbitals differently.", "In its magnetic order, a distortion shifts atoms by up to 0.01 Å, which is averaged out in the structure that is given.", "Calculated moments can open a gap as narrow as this crystal's in one that is really a metal, as r²SCAN's do in TaSe₂, though a real gap may also be wider."]}, "run_times": {"this_calculation": ["r²SCAN relaxation in a fixed cell for the elastic constants, 5 runs (48 atoms, 120 k-points, spin-polarised): from 3.4 min (3 steps) to 7.1 min (5 steps) on 16 vCPUs (AMD EPYC), summing to 24 min.", "r²SCAN relaxation in a fixed cell for the elastic constants, with its SCF unconverged, 7 runs (48 atoms, 120 k-points, spin-polarised): 53 min to 3.8 h each on 16 vCPUs (AMD EPYC), summing to 13 h.", "r²SCAN relaxation in a fixed cell for the elastic constants, 4 runs (48 atoms, 120 k-points, spin-polarised): from 2.4 h (7 steps) to 4.5 h (10 steps) on 16 vCPUs (AMD EPYC), summing to 13 h.", "r²SCAN single point for the elastic constants (48 atoms, 120 k-points, spin-polarised): 2.3 min on 16 vCPUs (AMD EPYC).", "Together these used 424 vCPU-hours."]}}